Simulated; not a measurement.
{"formula": "Mg2TeO5", "space_group": "C2/c", "property": "phonon spectrum", "method": {"name": "harmonic phonons by finite displacements in r²SCAN", "program": "The DFT code for the forces and phonopy 4.13 for the interpolation, with our own scripts for the force constants and sums", "known_error": "In our tests of r²SCAN on insulators without moments, the highest optical frequency at Γ, without any longitudinal shift, was typically 1.3% from the measured one (91 crystals) and the entropy at 298 K 1.2% (62), with nine in ten within about 6 and 4%, but one soft polar mode was 30% too low."}, "notes": ["The force constants are from frozen waves at 6 distinct wavevectors, on a superlattice that is at least 10 Å across.", "The LO–TO splitting is from Born charges and ε∞ found by perturbation theory with r²SCAN.", "The optical frequencies at Γ are without the shift of the longitudinal modes.", "The sums over the modes are given whether or not the crystal survives to each temperature, and leave out anharmonicity and thermal expansion.", "An instability between the calculated wavevectors could be missed, as could a weak one to a uniform strain.", "The Debye temperature is that of a Debye spectrum with the same mean frequency, and can lie far from the usual one, which rests on the sound waves.", "The dispersion's lines are in the reciprocal axes of the conventional cell, and run from Γ up to the wave that doubles the primitive cell. A point with * is interpolated, which is least sure for the lowest branches, and can make a real mode imaginary. At ζ = 0 the longitudinal modes have their shift for that direction.", "Wavevectors q are in the reciprocal axes of the conventional cell.", "The values leave out spin–orbit coupling.", "The remaining notes are on the crystal's structure and ground state.", "The gap in r²SCAN is typically 20 to 30% too narrow, by our tests."], "values": {"has_imaginary_modes": false, "highest_frequency_cm-1": 842, "optical_frequencies_at_gamma_cm-1": [153, 153, 164, 191, 201, 217, 220, 253, 258, 260, 278, 282, 285, 297, 299, 314, 342, 351, 356, 366, 373, 388, 401, 403, 424, 431, 439, 457, 483, 495, 532, 536, 550, 562, 569, 591, 629, 652, 654, 693, 693, 741, 756, 765, 768], "highest_longitudinal_frequency_at_gamma_cm-1": 842, "frequencies_at_zone_boundary_cm-1": {"q = (1, 0, 0)": [69, 99, 120, 142, 156, 171, 195, 199, 221, 222, 251, 262, 269, 289, 292, 294, 306, 307, 311, 337, 341, 347, 357, 375, 386, 388, 392, 404, 438, 441, 472, 476, 509, 534, 535, 558, 563, 591, 594, 626, 678, 685, 704, 709, 744, 758, 792, 801], "q = (0, 0, 1/2)": [95, 95, 100, 100, 172, 172, 200, 200, 214, 214, 239, 239, 274, 274, 281, 281, 310, 310, 321, 321, 363, 363, 383, 383, 404, 404, 415, 415, 439, 439, 497, 497, 512, 512, 557, 557, 561, 561, 646, 646, 650, 650, 696, 696, 760, 760, 782, 782], "q = (1/2, 1/2, 0)": [97, 109, 148, 149, 166, 169, 181, 193, 199, 220, 222, 258, 258, 264, 271, 286, 310, 312, 321, 327, 346, 358, 360, 375, 378, 392, 400, 420, 431, 436, 467, 496, 524, 530, 551, 556, 568, 601, 613, 625, 670, 680, 701, 710, 750, 762, 774, 781], "q = (1, 0, 1/2)": [102, 102, 122, 122, 173, 173, 210, 210, 227, 227, 248, 248, 264, 264, 297, 297, 313, 313, 330, 330, 352, 352, 359, 359, 377, 377, 421, 421, 440, 440, 473, 473, 508, 508, 550, 550, 573, 573, 625, 625, 672, 672, 707, 707, 765, 765, 786, 786], "q = (1/2, 1/2, 1/2)": [125, 125, 140, 157, 164, 174, 175, 203, 205, 222, 239, 240, 257, 259, 288, 297, 309, 312, 328, 328, 340, 351, 365, 370, 379, 389, 400, 405, 447, 462, 472, 474, 498, 522, 547, 562, 578, 579, 615, 647, 672, 680, 700, 717, 751, 761, 771, 773]}, "dispersion_cm-1": {"(ζ, 0, 0)": {"ζ = 0": [0, 0, 0, 153, 156, 164, 191, 202, 217, 220, 253, 258, 263, 282, 285, 290, 297, 314, 319, 342, 351, 356, 373, 381, 396, 401, 403, 431, 439, 445, 457, 483, 495, 532, 550, 558, 562, 569, 596, 629, 652, 654, 693, 707, 756, 765, 768, 842], "ζ = 1/2*": [46, 62, 112, 138, 142, 175, 198, 209, 213, 216, 252, 261, 265, 275, 291, 291, 295, 313, 321, 333, 351, 354, 374, 382, 383, 399, 402, 407, 428, 450, 468, 481, 500, 533, 542, 559, 561, 582, 593, 630, 666, 666, 699, 708, 755, 763, 766, 829], "ζ = 1": [69, 99, 120, 142, 156, 171, 195, 199, 221, 222, 251, 262, 269, 289, 292, 294, 306, 307, 311, 337, 341, 347, 357, 375, 386, 388, 392, 404, 438, 441, 472, 476, 509, 534, 535, 558, 563, 591, 594, 626, 678, 685, 704, 709, 744, 758, 792, 801]}, "(0, ζ, 0)": {"ζ = 0": [0, 0, 0, 153, 159, 164, 191, 201, 217, 221, 253, 259, 260, 278, 282, 288, 297, 299, 342, 343, 351, 356, 366, 379, 388, 401, 403, 424, 431, 446, 457, 483, 532, 536, 542, 550, 569, 591, 629, 637, 652, 654, 693, 739, 741, 756, 768, 796], "ζ = 1/2*": [95, 112, 148, 156, 158, 161, 184, 197, 198, 220, 231, 244, 259, 265, 284, 299, 300, 302, 320, 324, 340, 344, 372, 375, 380, 396, 413, 417, 433, 433, 469, 485, 523, 537, 549, 550, 569, 603, 612, 624, 676, 681, 691, 722, 758, 763, 764, 776], "ζ = 1": [69, 99, 120, 142, 156, 171, 195, 199, 221, 222, 251, 262, 269, 289, 292, 294, 306, 307, 311, 337, 341, 347, 357, 375, 386, 388, 392, 404, 438, 441, 472, 476, 509, 534, 535, 558, 563, 591, 594, 626, 678, 685, 704, 709, 744, 758, 792, 801]}, "(0, 0, ζ)": {"ζ = 0": [0, 0, 0, 153, 155, 164, 191, 203, 217, 220, 253, 258, 269, 282, 285, 292, 297, 314, 321, 342, 351, 356, 367, 373, 401, 403, 422, 431, 439, 457, 483, 495, 516, 532, 542, 550, 562, 569, 629, 652, 654, 655, 693, 701, 756, 765, 768, 791], "ζ = 1/4*": [50, 53, 93, 133, 138, 185, 192, 211, 216, 218, 244, 247, 263, 273, 280, 305, 305, 313, 318, 329, 353, 361, 372, 380, 402, 407, 417, 428, 430, 451, 488, 501, 510, 522, 550, 554, 560, 567, 635, 651, 651, 655, 694, 699, 757, 762, 774, 788], "ζ = 1/2": [95, 95, 100, 100, 172, 172, 200, 200, 214, 214, 239, 239, 274, 274, 281, 281, 310, 310, 321, 321, 363, 363, 383, 383, 404, 404, 415, 415, 439, 439, 497, 497, 512, 512, 557, 557, 561, 561, 646, 646, 650, 650, 696, 696, 760, 760, 782, 782]}}, "density_of_states": {"bin_width_cm-1": 50, "percent_of_modes": [0, 2, 6, 7, 8, 10, 10, 11, 8, 5, 5, 7, 4, 6, 3, 7, 0]}, "mean_frequency_cm-1": 411, "mean_frequency_by_element_cm-1": {"Mg": 322, "Te": 261, "O": 477}, "debye_temperature_of_the_mean_frequency_K": 788, "widest_gap_cm-1": 0, "zero_point_energy_meV_per_atom": 76.4, "vibrational_free_energy_meV_per_atom": {"50 K": 76, "100 K": 76, "200 K": 69, "298 K": 57, "600 K": -16, "1000 K": -167}, "vibrational_entropy_J_per_K_mol_atoms": {"50 K": 0.5, "100 K": 2.8, "200 K": 9.2, "298 K": 15.5, "600 K": 29.9, "1000 K": 41.9}, "isochoric_heat_capacity_J_per_K_mol_atoms": {"50 K": 1.5, "100 K": 5.6, "200 K": 13.4, "298 K": 17.9, "600 K": 22.7, "1000 K": 24.1}, "isochoric_specific_heat_at_298_K_J_per_g_K": 0.558, "mean_on_site_force_constant_N_per_m": {"Mg": 169, "Te": 775, "O": 249}, "rms_displacement_along_one_axis_at_298_K_Å": {"Mg": 0.075, "Te": 0.054, "O": 0.076}, "rms_displacement_along_one_axis_at_0_K_Å": {"Mg": 0.05, "Te": 0.028, "O": 0.053}, "rms_displacement_by_axis_at_298_K_Å": {"Mg": {"a": 0.072, "b": 0.072, "c": 0.08}, "Te": {"a": 0.057, "b": 0.051, "c": 0.054}, "O": {"a": 0.078, "b": 0.071, "c": 0.079}}}, "structure": {"cell": {"a": 10.36, "b": 5.153, "c": 7.182, "beta": 112.34}, "sites": [["Mg", "8f", 0.1356, 0.4837, 0.2354], ["Te", "4a", 0, 0, 0], ["O", "4e", 0, 0.8192, 0.25], ["O", "8f", 0.0775, 0.3189, 0.4562], ["O", "8f", 0.1778, 0.1403, 0.1425]], "relaxed_in": "r²SCAN", "starting_structure": "a calculated one from the Alexandria database"}, "ground_state": {"method": "r²SCAN", "program": "dft", "energy_above_hull_meV_per_atom": 10, "magnetic_order": "none"}, "notes_on_the_results": {"notes": ["The zone's boundary is listed only where a wave doubles the cell. The softest mode there has 61% of its kinetic energy on Te, 22% on O and 16% on Mg, and moves the atoms mostly along c. Te moves furthest.", "The spectrum has no gap wider than 6 cm⁻¹."]}, "run_times": {"this_property": ["r²SCAN single point (16 atoms, 120 k-points): 20 s on 4 vCPUs (AMD EPYC).", "r²SCAN single point, 118 runs: from 7 s (16 atoms, 120 k-points) to 28 s (32 atoms, 60 k-points) on 16 vCPUs, summing to 35 min.", "r²SCAN DFPT permittivity and Born charges with their ground state (16 atoms, 60 k-points, further k-points of its own for the field's response): 15 s on 16 vCPUs (AMD EPYC).", "phonopy, phonon spectrum and thermal properties from given force constants (16 atoms): 9 s on 4 vCPUs (AMD EPYC).", "phonopy, phonon density of states from given force constants (16 atoms): 4 s on 4 vCPUs (AMD EPYC).", "phonopy, phonon dispersion from given force constants (16 atoms): 3 s on 4 vCPUs (AMD EPYC).", "Together these used 9.5 vCPU-hours."]}}